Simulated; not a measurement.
{"formula": "Zr2NiGa8", "space_group": "P4/mmm", "property": "Bader charges", "method": {"name": "r²SCAN, with Bader's analysis of the density", "program": "our DFT code", "known_error": "In our tests on over 100 crystals, our DFT code's and VASP's mean charges of an element differed by 0.01 e in the median, and by about 0.3 e at most, in perchlorates, where our DFT code's match a calculation with all the electrons."}, "notes": ["Sites are numbered by element in the order of the structure's list, and are given only where an element's atoms differ by 0.05 e or more.", "A Bader charge is not an oxidation state: in a salt it's usually smaller, and in an alloy it also counts how the atoms share the space.", "Our own script averages the atoms' charges, and gives any maximum of the density on a bond between two like atoms of a non-metal or metalloid to those atoms.", "Electrons between the atoms, as in an electride, count as an atom's unless the density has a maximum there."], "structure": {"cell": {"a": 4.113, "c": 10.683}, "sites": [["Zr", "2g", 0, 0, 0.315], ["Ni", "1a", 0, 0, 0], ["Ga", "2e", 0, 0.5, 0.5], ["Ga", "2h", 0.5, 0.5, 0.3045], ["Ga", "4i", 0, 0.5, 0.1218]], "relaxed_in": "r²SCAN", "starting_structure": "a calculated one from the Alexandria database"}, "values": {"mean_charges_e": {"Zr": 1.33, "Ni": -0.56, "Ga": -0.26}, "charges_of_unlike_sites_e": {"Ga1": -0.46, "Ga2": -0.44, "Ga3": -0.07}, "mean_basin_volumes_Å3": {"Zr": 14.7, "Ni": 13.5, "Ga": 17.2}}, "ground_state": {"method": "r²SCAN", "program": "our DFT code", "energy_above_hull_meV_per_atom": 34, "magnetic_order": "none"}, "run_times": {"this_property": ["Our DFT code, r²SCAN single point with Bader charges (11 atoms, 486 k-points): 32 s on 4 vCPUs (AMD EPYC)."]}}